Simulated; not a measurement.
{"formula": "AgCuGa2O4", "space_group": "P-6m2", "property": "dielectric response", "method": {"name": "r²SCAN perturbation theory, at 0 K", "program": "dft", "known_error": "In our tests against measurements, in r²SCAN, electronic permittivities over 5, in transition metals' compounds, were typically 16% too high (12 crystals), and static ones under 20 in those compounds were 13% off (10, mostly measured at room temperature)."}, "notes": ["In our tests on crystals that have gaps under 1.5 eV and no Pb or Bi, the electronic permittivity was up to 40% off.", "Our six compounds of Cu had electronic permittivities 15 to 38% too high.", "The indices and the reflectance, at normal incidence, hold well below the gap and above the vibrations, and the polarisability is by Clausius and Mossotti's relation. A single permittivity is a mean over directions, and the single index and the reflectance follow from the mean electronic permittivity. The principal indices are listed lowest first, and the birefringence is their spread.", "Tensors have x along a and y in the plane of a and b, and a Born tensor is that of the atom at its site's listed position, with a row for each direction of the field. An element's sites are numbered in the structure's order.", "The listed frequencies are harmonic, at Γ and transverse, with each degenerate set given once. Stability away from Γ wasn't calculated.", "The static permittivity is for a cell that keeps its shape, so it leaves out any part from a piezoelectric strain.", "The remaining notes are on the crystal's structure and ground state.", "r²SCAN binds monovalent Cu in oxides too weakly against divalent Cu and the metal, by about 0.1 eV for each Cu atom in our test against measurement. So it makes Cu₂O unstable against CuO and Cu, though the real one is stable.", "r²SCAN puts Cu's and Ag's filled d levels too high, so such a compound's gap is typically 0.8 to 1.5 eV too narrow, and can close."], "values": {"static_permittivity": 10.3, "electronic_permittivity": 5.55, "ionic_permittivity": 4.71, "refractive_index": 2.36, "principal_refractive_indices": [2.227, 2.418, 2.418], "birefringence": 0.191, "reflectance_below_the_gap": 0.163, "electronic_polarisability_Å3_per_formula_unit": 13.2, "static_permittivity_tensor": [[11.6, 0, 0], [0, 11.6, 0], [0, 0, 7.64]], "electronic_permittivity_tensor": [[5.85, 0, 0], [0, 5.85, 0], [0, 0, 4.96]], "born_charges_e": [{"site": "Ag", "mean": 1.13, "tensor": [[0.79, 0, 0], [0, 0.79, 0], [0, 0, 1.81]]}, {"site": "Cu", "mean": 1.02, "tensor": [[0.67, 0, 0], [0, 0.67, 0], [0, 0, 1.7]]}, {"site": "Ga", "mean": 3.24, "tensor": [[3.43, 0, 0], [0, 3.43, 0], [0, 0, 2.84]]}, {"site": "O1", "mean": -2.16, "tensor": [[-2.1, 0, 0], [0, -2.1, 0], [0, 0, -2.27]]}, {"site": "O2", "mean": -2.15, "tensor": [[-2.06, 0, 0], [0, -2.06, 0], [0, 0, -2.32]]}], "infrared_active_frequencies_cm-1": [66, 121, 214, 330, 372, 387, 577, 741], "permittivity_that_each_adds": [0.18, 0.0, 0.01, 0.04, 2.66, 0.97, 0.82, 0.02], "other_optical_frequencies_cm-1": [44, 220, 361, 365, 666, 718], "highest_polar_longitudinal_frequency_cm-1": 758}, "structure": {"cell": {"a": 2.976, "c": 11.923}, "sites": [["Ag", "1a", 0, 0, 0], ["Cu", "1d", "1/3", "2/3", 0.5], ["Ga", "2i", "2/3", "1/3", 0.2605], ["O", "2g", 0, 0, 0.1763], ["O", "2h", "1/3", "2/3", 0.3449]], "relaxed_in": "r²SCAN", "starting_structure": "a calculated one from the Open Quantum Materials Database"}, "ground_state": {"method": "r²SCAN", "program": "dft", "energy_above_hull_meV_per_atom": 31, "magnetic_order": "none"}, "notes_on_the_results": {"notes": ["Of the 4.71 that the ions add to the mean permittivity, 2.66 comes from the vibration at 372 cm⁻¹ (kinetic energy 81% O and 19% Ga), 0.97 from that at 387 cm⁻¹ (93% O) and 0.82 from that at 577 cm⁻¹ (83% O). The lowest vibration that adds 0.1 or more is at 66 cm⁻¹ (70% Ag, 13% Cu and 12% Ga), and adds 0.18. The polar vibrations' mean frequency, weighted by what each adds and taken over inverse squares, is 258 cm⁻¹.", "The lowest optical vibration's kinetic energy is 71% Ga and 29% O, and the highest one's 90% O."]}, "run_times": {"this_property": ["r²SCAN DFPT Γ-point phonons, permittivity and Born charges with their ground state (8 atoms, 363 k-points, 576-point k-mesh for the field's response in a reduced basis): 3.3 min on 16 vCPUs (Intel Xeon)."]}}